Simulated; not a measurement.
{"formula": "Sr2CoN", "space_group": "P4/mmm", "property": "band gap", "method": {"name": "HSE06, without phonons or spin–orbit coupling", "program": "dft", "known_error": "In our tests HSE06 left no gap in two magnets that are measured to have one of about 1 eV or more."}, "notes": ["The calculation keeps the crystal's symmetry, so it could miss a gap that needs orbitals or charges to order, or atoms to pair.", "The remaining notes are on the crystal's structure and ground state.", "Without a U, r²SCAN+rVV10 may turn an insulating nitride with moments into a metal: in our tests HSE06 opened a gap of over 0.3 eV in 12 of 40 such metals.", "r²SCAN+rVV10 can give a metal moments that are too large, or that the real one lacks, and can choose the wrong order.", "r²SCAN puts the magnetic metals Cr, Fe and Co too low in energy beside many of their compounds, so this crystal's energy above the hull may be too high."], "values": {"band_gap_eV": 0.0}, "structure": {"cell": {"a": 5.308, "c": 3.552}, "sites": [["Sr", "2e", 0, 0.5, 0.5], ["Co", "1a", 0, 0, 0], ["N", "1b", 0, 0, 0.5]], "relaxed_in": "r²SCAN+rVV10", "starting_structure": "a calculated one from the Alexandria database"}, "ground_state": {"method": "r²SCAN+rVV10", "program": "dft", "energy_above_hull_meV_per_atom": 103, "band_gap_eV": 0.0, "magnetic_order": "antiferromagnetic"}, "run_times": {"this_property": ["HSE06 single point with band energies, 2 runs (8 atoms, 105 k-points, bands at 14 k-points, spin-polarised): 33 to 45 s each on 16 vCPUs (AMD EPYC).", "PBEsol+U single point, 2 runs (8 atoms, 3×3×3 k-mesh, spin-polarised): 7 to 8 s each on 4 vCPUs (AMD EPYC).", "PBEsol+U search for the lowest filling of the orbitals (8 atoms, 3×3×3 k-mesh, spin-polarised, light settings): 17 s on 4 vCPUs (AMD EPYC).", "Together these used 23 vCPU-minutes."]}}